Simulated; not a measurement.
{"formula": "K6AgBr5", "space_group": "C2/m", "property": "orbital make-up of the electronic states", "method": {"name": "r²SCAN+rVV10, with Löwdin's projections of the states", "program": "our DFT code", "known_error": "In our tests on 61 crystals, our DFT code and VASP agreed within 0.05 eV on a centre and 1 point on a share nine times in ten, but another choice of orbitals often changes a share by 10 to 60% of itself, and typically moves a centre by 0.1 eV, or by 0.3 for an early metal's d and 0.7 for a metal's p."}, "notes": ["Our DFT code projects the states on free atoms' orbitals, made orthogonal by Löwdin's method, and our own script averages over energy, so counts and shares are approximate.", "A shell's centre is the mean energy of the middle 80% of its filled states, over all its element's atoms, and its marks are the means around their 10% and 90% points. Its count includes its share of the bonds, so a formally empty shell has one too.", "Energies are from the valence-band top, and states are counted down to −12 eV, or −17 for K 3p and Br 4p. A shell may have gaps between its marks, so its centre is a mean and needn't be a level. Weight in a distant band can pull a mark far out, and the centre too.", "The shares of the highest filled and the lowest empty state are means over any states that are degenerate with them. Those within 0.3 eV can differ, since a flatter band nearby can outweigh that state.", "These states are calculated without spin–orbit coupling, which would split Br 4p.", "The remaining notes are on the crystal's structure and ground state.", "r²SCAN+rVV10 puts Cu's and Ag's filled d levels too high, so such a compound's gap is typically 1 to 2 eV too narrow, and can close."], "caution": "Some of these results are doubtful; see the notes after them.", "structure": {"cell": {"a": 8.071, "b": 13.977, "c": 8.068, "beta": 109.48}, "sites": [["K", "4i", 0.2561, 0, 0.7464], ["K", "8j", 0.245, 0.3296, 0.7463], ["Ag", "2a", 0, 0, 0], ["Br", "2d", 0, 0.5, 0.5], ["Br", "4g", 0, 0.3332, 0], ["Br", "4h", 0, 0.1647, 0.5]], "relaxed_in": "r²SCAN+rVV10", "starting_structure": "a calculated one from the Alexandria database"}, "values": {"filled_shells": {"K 3p": {"electrons_per_atom": 6.0, "centre_eV": -13.57, "lower_mark_eV": -13.7, "upper_mark_eV": -13.4}, "Ag 4d": {"electrons_per_atom": 10.0, "centre_eV": -2.67, "lower_mark_eV": -2.8, "upper_mark_eV": -2.5}, "Br 4p": {"electrons_per_atom": 5.8, "centre_eV": -2.62, "lower_mark_eV": -3.0, "upper_mark_eV": -2.3}}, "shares_within_0.3_eV_of_the_valence_band_top_percent": {"Br 4p": 7, "the rest": 93}, "shares_within_0.3_eV_of_the_conduction_band_bottom_percent": {"Br 4p": 4, "the rest": 96}, "shares_of_the_highest_filled_state_percent": {"Br 4p": 8, "the rest": 92}, "shares_of_the_lowest_empty_state_percent": {"Br 4p": 4, "the rest": 96}}, "ground_state": {"method": "r²SCAN+rVV10", "program": "our DFT code", "energy_above_hull_meV_per_atom": 59, "magnetic_order": "none"}, "notes_on_the_results": {"notes": ["The highest energy at which K 3p holds most of the states is −13.35 eV, and the next band begins 10.10 eV above that.", "The rest of the states lies in shells that aren't named, such as most elements' outer s, or in no orbital, as between the atoms. At the valence-band top and conduction-band bottom it is so large that the named shells are a poor description. Most metals' empty p shells aren't projected on, so their neighbours' counts and shares take in part of that weight."]}, "run_times": {"this_property": ["Our DFT code, r²SCAN+rVV10 single point with density of states (12 atoms, 4×4×4 k-mesh, 648-point k-mesh for the density of states): 43 s on 16 vCPUs (Intel Xeon)."]}}